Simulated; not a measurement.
{"formula": "Ac2CoMnO6", "space_group": "Fm-3m", "property": "orbital make-up of the electronic states", "method": {"name": "r²SCAN+U (U = 2.3 eV on Co and 1.7 eV on Mn), with Löwdin's projections of the states", "program": "our DFT code", "known_error": "In our tests on eleven compounds of Cr to Ni, VASP's U, which acts on other orbitals than our DFT code's, gave the d states 1 to 9 points more of the valence edge, in one made the lowest empty state another band's, and moved the d states' centre up by up to 0.4 eV and the anion's p down by up to 0.6 in the five where those were compared, while another choice of orbitals often changes a share by 10 to 60% of itself."}, "notes": ["Our DFT code projects the states on free atoms' orbitals, made orthogonal by Löwdin's method, and our own script averages over energy, so counts and shares are approximate.", "A shell's centre is the mean energy of the middle 80% of its filled states, over all its element's atoms, and its marks are the means around their 10% and 90% points. Its count includes its share of the bonds, so a formally empty shell has one too.", "What a shell has below the lowest energy that is counted, as in the 2s bands of N, O and F, is left out, so its count can be short.", "Energies are from the valence-band top, and states are counted down to −12 eV. A shell may have gaps between its marks, so its centre is a mean and needn't be a level. Weight in a distant band can pull a mark far out, and the centre too.", "The U lowers the filled states of the shell that it acts on and raises the empty ones, so these figures depend on its size.", "The shares of the highest filled and the lowest empty state are means over any states that are degenerate with them. Those within 0.3 eV can differ, since a flatter band nearby can outweigh that state.", "The rest of the states lies in shells that aren't named, such as most elements' outer s, or in no orbital, as between the atoms. Most metals' empty p shells aren't projected on, so their neighbours' counts and shares take in part of that weight.", "The d shell of Ac is wide enough to take in part of the neighbours' states, so its weight in the filled states can be too high.", "The f shell of Ac is empty in the free atom, so its count is mixed in from other states, and its weight in the filled states depends much on the projection.", "The values leave out spin–orbit coupling.", "The remaining notes are on the crystal's structure and ground state.", "In our tests on oxides, the gap in r²SCAN with a U missed measured ones by 0.5 eV on average, and was about as often too wide as too narrow.", "r²SCAN+U can choose the wrong magnetic order, or give one to a crystal that really has none."], "caution": "The crystal's structure or ground state is in some doubt; see the notes after the results.", "values": {"filled_shells": {"Co 3d": {"electrons_per_atom": 7.1, "centre_eV": -2.91, "lower_mark_eV": -5.7, "upper_mark_eV": -0.4}, "Mn 3d": {"electrons_per_atom": 4.8, "centre_eV": -4.32, "lower_mark_eV": -6.0, "upper_mark_eV": -1.5}, "Ac 6d": {"electrons_per_atom": 1.0, "centre_eV": -3.46, "lower_mark_eV": -5.5, "upper_mark_eV": -1.6}, "Ac 5f": {"electrons_per_atom": 0.4, "centre_eV": -3.1, "lower_mark_eV": -5.7, "upper_mark_eV": -1.4}, "O 2p": {"electrons_per_atom": 4.9, "centre_eV": -3.04, "lower_mark_eV": -5.5, "upper_mark_eV": -1.2}}, "shares_within_0.3_eV_of_the_valence_band_top_percent": {"Co 3d": 49, "O 2p": 47, "Mn 3d": 1, "Ac 6d": 1, "Ac 5f": 1, "the rest": 2}, "shares_within_0.3_eV_of_the_conduction_band_bottom_percent": {"Mn 3d": 53, "O 2p": 27, "Ac 5f": 2, "Co 3d": 2, "Ac 6d": 1, "the rest": 15}, "shares_of_the_highest_filled_state_percent": {"O 2p": 68, "Co 3d": 29, "the rest": 2}, "shares_of_the_lowest_empty_state_percent": {"Mn 3d": 54, "O 2p": 22, "Co 3d": 2, "Ac 5f": 2, "Ac 6d": 1, "the rest": 18}, "other_spins_edge_below_the_valence_band_top_eV": 0.17, "other_spins_edge_above_the_conduction_band_bottom_eV": 0.82, "top_and_bottom_have_opposite_spins": false}, "structure": {"cell": {"a": 7.883}, "sites": [["Co", "4a", 0, 0, 0], ["Mn", "4b", 0.5, 0.5, 0.5], ["Ac", "8c", 0.25, 0.25, 0.25], ["O", "24e", 0.2581, 0, 0]], "relaxed_in": "r²SCAN+U (U = 2.3 eV on Co and 1.7 eV on Mn)", "starting_structure": "a calculated one from the Alexandria database"}, "ground_state": {"method": "r²SCAN+U", "program": "our DFT code", "energy_above_hull_meV_per_atom": 0, "magnetic_order": "ferromagnetic"}, "notes_on_the_results": {"notes": ["The remaining notes are on the crystal's structure and ground state.", "The electrons with a U may settle in several states, and this is the lowest that a search found in this cell."]}, "run_times": {"this_property": ["Our DFT code, r²SCAN+U single point with density of states (10 atoms, 7×7×7 k-mesh, 14×14×14 k-mesh for the density of states, spin-polarised): 84 s on 16 vCPUs (Intel Xeon)."]}}